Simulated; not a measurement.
{"property": "adsorption energy", "adsorbate": "CF2", "adsorbate_name": "difluorocarbene", "adsorbate_formula": "CF2", "surface": "bare rutile SnO₂(110)", "series": ["Adsorption of CF2 on bare oxides, changing the oxide", "Adsorption of CF2 on the bare (110) faces of rutile oxides, changing the metal", "Adsorption of CF2 on rutile SnO₂(110), changing how the surface is ended"], "definition": "The energy of the slab with one adsorbate, less those of the relaxed clean slab and the free adsorbate, so that a negative one means binding. It has no zero-point, thermal or spin–orbit term.", "method": "Plane-wave PAW DFT, with a dipole correction and Gaussian smearing of 0.01 eV, extrapolated to none. r²SCAN+rVV10 relaxed the slabs at a cutoff of 570 eV with the Γ point. rev-vdW-DF2, RPBE-D3, HSE06-D3 and ωB97M-V are self-consistent single points on those structures, at 510 eV (570 for ωB97M-V). D3 is the dftd3 library's, with zero damping for RPBE and Becke–Johnson damping for HSE06. The free adsorbate is in a box, at Γ. The DFT code's cutoffs are the middle of a smooth edge, and its single points have its search for lower electronic states. The slab's runs have no spin, and that with the adsorbate was tested for a magnetic state. This state may have a partly filled band, so it and the clean slab also had single points with a Γ-centred 3×3 mesh. Those raise its energy in r²SCAN+rVV10 by 0.84 eV (22% of the first value), and give the values here. A rise from filling a band belongs to this coverage, and would be smaller for a more dilute adsorbate. The structures were relaxed on the first mesh, from which the levels, moments and other properties come too. The lowest few structures were ranked again on the denser mesh, which gives the other relaxed structures' energies.", "slab": "The slab was cut from the bulk crystal, with 4 trilayers, of which the lowest 2 are held. Its back is bare and relaxed. Its cell has 96 O and 48 Sn, and one adsorbate on one side, which is 0.78 per nm².", "search": "The learned potential PET-MAD with D3 proposed poses from 80 starts and 24 further moves. DFT took a few steps in 9 trials, and went on to relax 3. The search was for the whole molecule, and didn't look for its reactions, whose products may lie much lower. Starts were put in contact, so a barrier may lie between the gas and a structure here.", "known_errors": "Against 25 measured energies of small molecules on bare MgO, TiO₂ and ZnO, r²SCAN+rVV10 passed our check. It missed them by 0.12 eV on average (20% of their mean), always binding too strongly, and changes between like cases by 0.08 eV (23%). The other methods' errors in the energies were 9% in rev-vdW-DF2, 17% in RPBE-D3, 24% in HSE06-D3 and 19% in ωB97M-V. None of those adsorbates had F, so this case counts as unchecked. In 76 adsorptions of molecules on silicon and, less often, its oxide and nitride, mostly weak ones, the mean differences from our values corrected to CCSD(T) were 8% (0.05 eV) for r²SCAN+rVV10, 10% for rev-vdW-DF2, 12% for ωB97M-V, 15% for RPBE-D3 and 17% for HSE06-D3. In 70 random cases, two searches that were at least as thorough as this one differed by over 0.05 eV in five (by up to 1.2 eV, or about 50%), and in a sixth only one of them found a minimum with the molecule whole. So a lower structure is missed in a few per cent or more. In 25 cases, 1.3 to 2 times the area moved the energy by 0.02 eV on average (1%), and 0.19 at most. In 27 cases on nine crystalline faces, a slab half as thick again moved it by 0.01 eV on average (1%) and 0.08 at most, but on rutile TiO₂(110) the thickness moved it by up to 0.3 eV (12%).", "notes": ["Binding on this face changes with the number of layers. On the bare slab, split water is bound about 0.1 eV (6%) more weakly than with five or six."], "doubts": ["Some of these results are doubtful; see the notes after them."], "why_null": {"HSE06-D3": "It was run only on the first mesh, which is too coarse for this state.", "ωB97M-V": "This state may have a partly filled band, which a hybrid with full exchange at long range doesn't suit."}, "energy_from_the_free_adsorbate_on_the_first_mesh_which_is_too_coarse_eV": {"r²SCAN+rVV10": -3.79, "rev-vdW-DF2": -4.09, "RPBE-D3": -3.61, "HSE06-D3": -3.69, "ωB97M-V": null}, "in_r²SCAN+rVV10": {"geometry": {"about": "A bond here is a distance within 0.4 Å of the sum of two covalent radii, or 0.3 Å with H.", "binding": "Its C is bonded to 2 O of the surface. Within the slab 2 Sn–O bonds opened and 1 Sn–O bond formed.", "bonds_to_the_surface": {"adsorbate C (which had bonds to 2 F) to surface O (which had bonds to 2 Sn)": {"ang": [1.32, 1.44], "bond_index_ICOBI": [1.15, 0.87]}}, "height_of_its_lowest_C_over_the_outermost_O_ang": 0.9, "its_most_changed_bonds_free_and_adsorbed_ang": {"C–F": [[1.305, 1.355], [1.305, 1.354]]}, "angles_free_and_adsorbed_deg": {"at its bonded C": [[104.5], [106.5]]}, "largest_move_in_the_slab_but_for_H_ang": {"O": 4.07}, "shortest_distance_to_its_periodic_images_ang": 9.99}, "parts_of_the_energy_on_the_first_mesh_eV": {"straining_the_slab": 4.46, "straining_the_adsorbate": 0.12, "joining_the_two_in_those_shapes": -8.37}, "rVV10's_term_within_the_whole_eV": -0.21, "bader_charges_e": {"net_on_the_adsorbate's_atoms": 1.06, "at_its_closest_bonds_before_and_after": {"adsorbate C (which had bonds to 2 F)": [1.37, 2.38], "surface O (which had bonds to 2 Sn)": [-1.22, -1.26]}}, "dipole_of_the_free_adsorbate_debye": 0.68, "shift_of_the_vacuum_level_on_adsorption_eV": -0.3, "vibrations": {"about": "Harmonic and unscaled. The slab is fixed but for atoms bonded to the adsorbate (unless 6.5 or more times as heavy as their partner), so some modes are partly the slab's. The zero-point change is with all of it fixed. The adsorbed list has only modes with over 12% of their kinetic energy on the adsorbate. Modes against the surface are rough, and those under 100 cm⁻¹ aren't listed.", "free_per_cm": [1214, 1086, 669], "adsorbed_per_cm": [1224, 1113, 1001, 882, 722, 667, 618, 508, 500, 287, 247, 222, 137, 133], "change_of_zero_point_energy_on_adsorption_eV": 0.15}, "other_relaxed_structures": [{"binding": "It has become CF2O (with O from the slab, with no bond to the surface). Within the slab 2 Sn–O bonds opened.", "energy_from_the_same_zero_eV": -1.99}], "structure": {"about": "In Å, from the slab's nearest atom, with z along the outward normal.", "cell_ang": [[11.709, 0.0, 0.0], [4.018, 10.997, 0.0], [0.0, 0.0, 30.0]], "adsorbate": ["C 0.70 -1.03 0.44", "F -0.08 -1.85 1.20", "F 1.72 -0.62 1.23"], "nearest_atoms_of_the_slab": ["O 0.00 0.00 0.00", "O 1.29 -1.88 -0.55", "O -1.07 -4.00 -0.54", "O 4.09 -0.38 -0.53", "Sn -0.33 0.45 -1.95", "O -1.02 -1.49 -2.12", "O 1.73 0.43 -2.13", "Sn 0.15 -3.16 -1.83", "Sn 2.89 -1.25 -1.83", "O 1.59 -2.31 -3.10", "Sn -3.73 2.25 -1.91", "Sn -0.86 4.26 -1.91"]}}, "orbital_levels_from_the_vacuum_eV": {"about": "A thin slab's edges differ from a thick crystal's, and may be those of either face. An empty level within 1.2 eV of the vacuum is left out.", "r²SCAN+rVV10": {"clean_slab_over_the_whole_zone": {"highest_filled": -7.83, "lowest_empty": -6.4}, "free_adsorbate": {"highest_filled": -7.59, "lowest_empty": -3.33}, "with_the_adsorbate_on_the_mesh": {"highest_filled": -6.59, "lowest_empty": -5.92, "shares_of_those_on_the_adsorbate": [0.0, 0.0]}}, "HSE06": {"clean_slab_over_the_whole_zone": {"highest_filled": -8.64, "lowest_empty": -6.22}, "free_adsorbate": {"highest_filled": -8.5, "lowest_empty": -2.8}, "with_the_adsorbate_on_the_mesh": {"highest_filled": -6.6, "lowest_empty": -5.8, "shares_of_those_on_the_adsorbate": [0.0, 0.0]}}}, "notes_on_the_results": {"doubts": ["In HSE06, the DFT code gave the warning gap_may_close for the slab with the adsorbate.", "In ωB97M-V, the DFT code gave the warning gap_may_close for the slab with the adsorbate.", "With the adsorbate the highest filled level lies on the slab, and in r²SCAN+rVV10 is 0.9 eV above that of the clean one, when both are counted from the vacuum on the slab's far side. That is close to the clean one's gap on the relaxations' mesh (1.4 eV), given that a transfer of charge also shifts the bands. So electrons have probably gone into the slab's conduction band, and the step to the lowest empty level is no true gap. The energy may then depend more than usual on the coverage and the functional, and a self-trapped state, which could be lower, wasn't searched for."]}, "runs_below": "They are those on the slab with its adsorbate, and any that ran out of memory. The references' had like inputs, and are left out with their warnings. The first steps were stopped after six on purpose, which the DFT code can call a failure.", "run_times": ["search for poses with the learned potential PET-MAD-S 1.6.0 and D3 (147 atoms): 1,064 s on 16 vCPUs (AMD EPYC).", "r²SCAN+rVV10 first steps from several poses in the DFT code, 3 runs (147 atoms): 110 to 401 s each on 8 vCPUs (AMD EPYC).", "r²SCAN+rVV10 relaxation, 3 runs (147 atoms): 146 to 321 s each on 8 vCPUs (AMD EPYC).", "r²SCAN+rVV10 forces at displaced structures, for vibrations, in the DFT code (147 atoms): 1,328 s on 8 vCPUs (AMD EPYC).", "r²SCAN+rVV10 single point, 2 runs (147 atoms): 208 to 424 s each on 8 vCPUs (AMD EPYC).", "rev-vdW-DF2 and RPBE single points (147 atoms): 81 s on 8 vCPUs (AMD EPYC).", "HSE06 single point (147 atoms): 19 s on one H200.", "ωB97M-V single point (147 atoms): 29 s on one H200.", "r²SCAN+rVV10 single point, 2 runs (147 atoms): 340 to 428 s each on 16 vCPUs (Intel Xeon).", "rev-vdW-DF2 single point (147 atoms): 126 s on 16 vCPUs (AMD EPYC).", "RPBE single point (147 atoms): 107 s on 16 vCPUs (Intel Xeon)."]}